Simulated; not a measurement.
{"formula": "Al5P3S3", "space_group": "Pmm2", "property": "second-order optical susceptibility", "method": {"name": "r²SCAN perturbation theory to third order, for the electrons at low frequency with the ions held", "program": "The DFT code, with our own scripts for the figures over directions", "known_error": "In our tests on 17 crystals with gaps over 1.5 eV in r²SCAN, a main entry was typically 15% from the one measured with infrared light and at worst 3 times it, in NaNO₂, and small entries were far rougher."}, "notes": ["The response has local fields but no excitons, and keeps r²SCAN's own gap, which is about 2.0 eV on its k-mesh, though a mesh can miss the band edges.", "d is half of χ⁽²⁾, in Voigt's notation with x, y and z along a, b and c. Symmetry, and Kleinman's at low frequency, gives the entries that aren't listed, and all change sign in the inverted crystal.", "A powder's d is Kurtz and Perry's root mean square over orientations, which ignores phase matching. The largest d is a size, without its sign.", "The remaining notes are on the crystal's structure and ground state.", "The gap in r²SCAN is typically 20 to 30% too narrow, by our tests."], "values": {"powder_d_pm_per_V": 8.75, "largest_d_with_pump_and_harmonic_polarised_alike_pm_per_V": 12.0, "light_polarised_for_that_d": "at θ = 52° from z and φ = 0° from x", "d_pm_per_V": {"d32": -10.6, "d31": 9.88, "d33": 3.07}, "refractive_indices_for_light_polarised": {"along a": 2.424, "along b": 2.375, "along c": 2.404}, "miller_ratio_pm_per_V": 0.081}, "structure": {"cell": {"a": 3.793, "b": 11.369, "c": 5.44}, "sites": [["Al", "1a", 0, 0, 0], ["Al", "2g", 0, 0.3432, 0.0155], ["Al", "2h", 0.5, 0.171, 0.5041], ["P", "1c", 0.5, 0, 0.2571], ["P", "2g", 0, 0.1739, 0.7588], ["S", "1b", 0, 0.5, 0.7837], ["S", "2h", 0.5, 0.336, 0.2645]], "relaxed_in": "r²SCAN", "starting_structure": "a calculated one from the Alexandria database"}, "ground_state": {"method": "r²SCAN", "program": "dft", "energy_above_hull_meV_per_atom": 11, "magnetic_order": "none"}, "notes_on_the_results": {"notes": ["Miller's ratio is the powder's d over the cube of the mean linear susceptibility. The run bounds its own numerical error at 0.01 pm/V in an entry of d."]}, "run_times": {"this_property": ["r²SCAN DFPT Raman tensors and χ⁽²⁾ with their ground state (11 atoms, 60 k-points, 280-point k-mesh for the density and further k-points of its own for the field's response): 65 s on 16 vCPUs (AMD EPYC)."]}}